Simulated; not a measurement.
{"material": "amorphous Si₀.₉Al₀.₁O₁.₄₂N₀.₃₅ on 4H-SiC", "family": "amorphous insulators on GaN and silicon carbide", "design": {"channel": "4H-SiC", "host": "Si", "guest": "Al", "share": 0.1, "nitrogen": 0.2}, "what": "one cell of amorphous Si₀.₉Al₀.₁O₁.₄₂N₀.₃₅", "formula": "Al4N16O60Si39", "method": "Quenched from the melt with the learned potential PET-MAD, which also gave the vibrations, and relaxed with its cell in r²SCAN (our DFT code). The gap with vibrations is from one snapshot, so its difference from the gap at rest is noisy. A gap is at Γ. It passes over one filled level for every 20 anions, and up to as many empty ones that are spread over fewer than ten atoms. The optical permittivity is from r²SCAN in VASP.", "check_against_measurements": {"summary": "Barriers for holes were compared with 18 photoemission values from three groups, mostly of simple oxides on GaN. A change of insulator within one group's values was 0.63 eV off, against 1.03 eV for predicting no change, but among the metal oxides alone it was hardly better than predicting no change. Barriers for electrons failed the same check (1.6 eV off, no better than no change), and oxynitrides, the interface's own dipole and the other properties are unchecked.", "properties": {"barrier for holes": {"bar": "missed, with an error in a change of 0.63 eV, where 0.5 was allowed and predicting no change gives 1.03", "least_change_taken_as_resolved": "0.65 eV"}}, "failed": {"barrier for electrons": "an error in a change of 1.63 eV, against a bar of 0.50 and 1.60 for predicting no change"}}, "known_limit": "Against 12 measured cases on GaN and SiC, ten of this method's conduction edges were within about 0.8 eV, as often high as low. MgO's was about 3 eV too low, and that of an oxide of Al and Ti 1.5 eV too high. So a change in the barrier for electrons between insulators was no better than predicting none.", "caveats": ["By our own rule, a cell is partly crystallised if its cations' strongest Bragg peak is over half a perfect crystal's. Glassy ones have 0.15 to 0.4 of it, and some lie between.", "The hybrid's gaps of these glasses can miss those of real films by about 2 eV either way. Silica's is 9.9 eV against a measured 8.9 (Afanas'ev and Stesmans, 2000), and MgO's barriers on GaN are 2.3 eV for holes and 0.1 for electrons, against a measured 1.2 and 2.8 (Supardan and colleagues, 2019)."], "quench_ps": 13.8, "partly_crystallised": false, "density_g_cm3": 2.441, "optical_permittivity_zz": 2.501, "gap_ev": {"r2scan": 3.989, "hse06": 4.901, "dielectric_dependent_pbe0": 6.995, "dielectric_dependent_pbe0_with_vibrations": 6.667}, "cations": {"Al": {"anions_around": 4.0, "median_bond_angstrom": 1.755}, "Si": {"anions_around": 4.0, "median_bond_angstrom": 1.638}}, "largest_force_left_ev_angstrom": 0.028, "structure_from_learned_potential": {"lattice_angstrom": [[11.812, 0.0, 0.0], [0.0, 11.812, 0.0], [0.0, 0.0, 11.812]], "sites_fractional": [["O", 0.6379, 0.3467, 0.7457], ["Si", 0.2895, 0.0625, 0.3796], ["O", 0.72, 0.6181, 0.5706], ["O", 0.7639, 0.5436, 0.8598], ["Si", 0.7789, 0.5053, 0.9879], ["O", 0.1753, 0.6367, 0.3168], ["Si", 0.7702, 0.3379, 0.7169], ["O", 0.8954, 0.5642, 0.0402], ["O", 0.2321, 0.0921, 0.2576], ["Al", 0.0549, 0.7256, 0.5827], ["O", 0.8384, 0.0181, 0.6686], ["O", 0.1932, 0.339, 0.3397], ["N", 0.2979, 0.6223, 0.5505], ["O", 0.5935, 0.8605, 0.3375], ["O", 0.4275, 0.011, 0.3243], ["O", 0.4085, 0.3277, 0.729], ["N", 0.8647, 0.3366, 0.2393], ["O", 0.0954, 0.2435, 0.8834], ["Si", 0.4639, 0.878, 0.3833], ["Si", 0.9819, 0.9665, 0.6871], ["O", 0.2001, 0.0551, 0.8166], ["O", 0.5489, 0.2307, 0.5816], ["O", 0.8056, 0.9507, 0.2998], ["O", 0.452, 0.8342, 0.122], ["O", 0.1283, 0.669, 0.6933], ["Si", 0.8057, 0.735, 0.6013], ["Si", 0.4445, 0.3187, 0.2134], ["O", 0.1883, 0.4765, 0.1569], ["Si", 0.1965, 0.3502, 0.2018], ["Al", 0.6624, 0.0391, 0.0265], ["O", 0.6741, 0.5397, 0.0676], ["Si", 0.4423, 0.7085, 0.7937], ["O", 0.2235, 0.4653, 0.706], ["Al", 0.6701, 0.203, 0.5061], ["Si", 0.5981, 0.5205, 0.1792], ["O", 0.9195, 0.7938, 0.0233], ["N", 0.184, 0.1079, 0.0355], ["Si", 0.4183, 0.7224, 0.2012], ["O", 0.956, 0.1155, 0.2564], ["Si", 0.9233, 0.0098, 0.3377], ["O", 0.9642, 0.895, 0.8035], ["N", 0.3746, 0.7742, 0.3361], ["O", 0.4171, 0.3576, 0.3424], ["Si", 0.0113, 0.83, 0.9111], ["O", 0.7848, 0.8511, 0.5295], ["Si", 0.2817, 0.1372, 0.1379], ["O", 0.7997, 0.3719, 0.9916], ["Si", 0.8757, 0.1552, 0.7057], ["N", 0.5183, 0.5108, 0.5556], ["Si", 0.8185, 0.242, 0.9588], ["Si", 0.2725, 0.6775, 0.4105], ["O", 0.5197, 0.2057, 0.2326], ["O", 0.3325, 0.627, 0.7877], ["O", 0.7929, 0.2302, 0.6159], ["N", 0.5663, 0.6465, 0.7548], ["Si", 0.5479, 0.021, 0.8071], ["Si", 0.3092, 0.3113, 0.4104], ["O", 0.0415, 0.6956, 0.9044], ["O", 0.3085, 0.6643, 0.1403], ["O", 0.4553, 0.7584, 0.9203], ["O", 0.7089, 0.7475, 0.9509], ["O", 0.8387, 0.4671, 0.4321], ["Si", 0.1325, 0.1674, 0.772], ["Si", 0.5779, 0.6227, 0.6123], ["O", 0.4066, 0.8119, 0.7072], ["N", 0.2221, 0.9836, 0.4649], ["O", 0.7049, 0.2911, 0.4], ["Si", 0.1132, 0.9014, 0.4623], ["O", 0.3999, 0.0717, 0.115], ["O", 0.106, 0.9086, 0.9649], ["Si", 0.1912, 0.6109, 0.1858], ["Si", 0.4989, 0.0723, 0.2118], ["Si", 0.6866, 0.9071, 0.2462], ["N", 0.0133, 0.11, 0.7089], ["N", 0.6199, 0.0125, 0.1753], ["O", 0.088, 0.2792, 0.1412], ["O", 0.6786, 0.0563, 0.4964], ["O", 0.7825, 0.9567, 0.0034], ["O", 0.5253, 0.6353, 0.2031], ["Si", 0.2449, 0.6029, 0.6848], ["Si", 0.7867, 0.9873, 0.5323], ["O", 0.2055, 0.2448, 0.6859], ["Si", 0.3956, 0.5282, 0.4983], ["Si", 0.8382, 0.533, 0.5489], ["O", 0.026, 0.9205, 0.3529], ["N", 0.3141, 0.2796, 0.154], ["O", 0.7301, 0.8058, 0.1621], ["Si", 0.9861, 0.6605, 0.027], ["O", 0.7063, 0.172, 0.9851], ["N", 0.9191, 0.6531, 0.5609], ["N", 0.8414, 0.2471, 0.8114], ["O", 0.4501, 0.9192, 0.5115], ["N", 0.542, 0.978, 0.9426], ["O", 0.326, 0.181, 0.439], ["O", 0.0815, 0.6623, 0.1207], ["N", 0.0328, 0.8851, 0.587], ["Si", 0.5055, 0.8619, 0.6239], ["Si", 0.7752, 0.8262, 0.0339], ["Al", 0.7016, 0.6741, 0.8251], ["Si", 0.2886, 0.3533, 0.6699], ["N", 0.933, 0.1945, 0.0403], ["O", 0.3213, 0.9285, 0.9593], ["O", 0.155, 0.7647, 0.4681], ["O", 0.3154, 0.383, 0.5303], ["N", 0.586, 0.9496, 0.6985], ["O", 0.8931, 0.0487, 0.4674], ["O", 0.6795, 0.4787, 0.2805], ["Si", 0.7735, 0.3885, 0.3331], ["Si", 0.5298, 0.2654, 0.7097], ["O", 0.8318, 0.4432, 0.6557], ["O", 0.3613, 0.5619, 0.3704], ["Si", 0.0748, 0.2035, 0.0144], ["Si", 0.9319, 0.233, 0.1864], ["Si", 0.4466, 0.8761, 0.9889], ["Si", 0.208, 0.9978, 0.9427], ["O", 0.5303, 0.1565, 0.7966], ["O", 0.5624, 0.7512, 0.56], ["O", 0.7875, 0.7535, 0.7322], ["O", 0.5077, 0.4185, 0.1487]]}, "structure_after_r2scan": {"lattice_angstrom": [[11.524, -0.058, 0.241], [-0.058, 11.901, 0.255], [0.241, 0.255, 11.853]], "sites_fractional": [["O", 0.6367, 0.3414, 0.7433], ["Si", 0.2907, 0.0689, 0.38], ["O", 0.7176, 0.6174, 0.5753], ["O", 0.7711, 0.5558, 0.8578], ["Si", 0.7919, 0.5061, 0.9811], ["O", 0.1709, 0.6277, 0.3322], ["Si", 0.7723, 0.3305, 0.7112], ["O", 0.9214, 0.5493, 0.0202], ["O", 0.2337, 0.0999, 0.2591], ["Al", 0.0554, 0.7234, 0.5856], ["O", 0.8351, 0.0126, 0.6688], ["O", 0.1921, 0.3367, 0.3391], ["N", 0.292, 0.6175, 0.5549], ["O", 0.595, 0.863, 0.3397], ["O", 0.428, 0.0133, 0.3231], ["O", 0.4021, 0.3211, 0.7316], ["N", 0.8715, 0.3486, 0.2368], ["O", 0.0955, 0.2399, 0.8766], ["Si", 0.4606, 0.8785, 0.3833], ["Si", 0.9803, 0.9588, 0.6883], ["O", 0.2074, 0.0568, 0.8201], ["O", 0.5456, 0.2318, 0.581], ["O", 0.8122, 0.9506, 0.2927], ["O", 0.4554, 0.8329, 0.1223], ["O", 0.1166, 0.6594, 0.6998], ["Si", 0.8056, 0.7347, 0.597], ["Si", 0.4512, 0.3231, 0.2063], ["O", 0.1857, 0.481, 0.1628], ["Si", 0.1975, 0.3526, 0.2009], ["Al", 0.6632, 0.034, 0.0183], ["O", 0.6981, 0.5491, 0.0733], ["Si", 0.43, 0.703, 0.8004], ["O", 0.2168, 0.4564, 0.7079], ["Al", 0.6702, 0.2007, 0.5059], ["Si", 0.606, 0.5251, 0.1776], ["O", 0.9143, 0.7804, 0.019], ["N", 0.1892, 0.1174, 0.0365], ["Si", 0.4194, 0.722, 0.2052], ["O", 0.9591, 0.1238, 0.2557], ["Si", 0.9277, 0.0118, 0.3342], ["O", 0.9679, 0.8859, 0.8066], ["N", 0.3734, 0.7751, 0.3371], ["O", 0.4194, 0.3649, 0.3322], ["Si", 0.0175, 0.8354, 0.9201], ["O", 0.7805, 0.8508, 0.5243], ["Si", 0.2862, 0.1453, 0.1366], ["O", 0.7931, 0.372, 0.9787], ["Si", 0.8751, 0.148, 0.7046], ["N", 0.5138, 0.5084, 0.5687], ["Si", 0.8179, 0.243, 0.9547], ["Si", 0.2719, 0.6765, 0.416], ["O", 0.5241, 0.209, 0.2293], ["O", 0.3212, 0.6163, 0.7942], ["O", 0.7936, 0.2244, 0.6143], ["N", 0.5596, 0.6456, 0.7618], ["Si", 0.5446, 0.0139, 0.8022], ["Si", 0.3113, 0.3145, 0.4073], ["O", 0.0761, 0.7117, 0.9228], ["O", 0.3045, 0.6685, 0.1506], ["O", 0.4383, 0.7545, 0.9239], ["O", 0.697, 0.7523, 0.9497], ["O", 0.838, 0.4738, 0.429], ["Si", 0.1322, 0.1612, 0.7697], ["Si", 0.5722, 0.6203, 0.6204], ["O", 0.3927, 0.8048, 0.7107], ["N", 0.2196, 0.9906, 0.4704], ["O", 0.7087, 0.2935, 0.4013], ["Si", 0.1135, 0.9029, 0.4622], ["O", 0.4064, 0.0801, 0.1118], ["O", 0.0899, 0.9304, 0.9767], ["Si", 0.185, 0.6107, 0.2001], ["Si", 0.5037, 0.0773, 0.2082], ["Si", 0.6907, 0.9089, 0.2434], ["N", 0.0137, 0.1002, 0.7104], ["N", 0.6247, 0.0139, 0.1708], ["O", 0.09, 0.2839, 0.1373], ["O", 0.6765, 0.0563, 0.4976], ["O", 0.7867, 0.9527, 0.9945], ["O", 0.5279, 0.6356, 0.1995], ["Si", 0.2365, 0.5949, 0.6908], ["Si", 0.7844, 0.9851, 0.5333], ["O", 0.2014, 0.2397, 0.6748], ["Si", 0.395, 0.5277, 0.5038], ["Si", 0.8376, 0.5348, 0.5453], ["O", 0.0324, 0.9234, 0.3501], ["N", 0.319, 0.2871, 0.1486], ["O", 0.7287, 0.8068, 0.1619], ["Si", 0.9983, 0.6576, 0.031], ["O", 0.7033, 0.1697, 0.9803], ["N", 0.9198, 0.6538, 0.5535], ["N", 0.8446, 0.2422, 0.8062], ["O", 0.4425, 0.9146, 0.5108], ["N", 0.543, 0.97, 0.9383], ["O", 0.3324, 0.1847, 0.4348], ["O", 0.0704, 0.6624, 0.1416], ["N", 0.027, 0.8797, 0.5868], ["Si", 0.4954, 0.8563, 0.6238], ["Si", 0.77, 0.8228, 0.03], ["Al", 0.6974, 0.6796, 0.8262], ["Si", 0.2855, 0.3496, 0.6672], ["N", 0.9317, 0.204, 0.0411], ["O", 0.315, 0.9275, 0.9716], ["O", 0.1596, 0.768, 0.4698], ["O", 0.3164, 0.383, 0.5269], ["N", 0.5765, 0.9426, 0.6946], ["O", 0.8945, 0.0465, 0.4635], ["O", 0.6776, 0.4822, 0.2844], ["Si", 0.7765, 0.3951, 0.3328], ["Si", 0.5267, 0.2621, 0.7088], ["O", 0.8346, 0.439, 0.6501], ["O", 0.3678, 0.5657, 0.3761], ["Si", 0.0769, 0.2085, 0.012], ["Si", 0.9341, 0.2422, 0.1851], ["Si", 0.4427, 0.8705, 0.9894], ["Si", 0.2075, 0.0055, 0.9506], ["O", 0.5291, 0.1486, 0.7927], ["O", 0.5544, 0.7471, 0.5627], ["O", 0.7863, 0.7574, 0.7263], ["O", 0.521, 0.4228, 0.1388]]}, "run_times": ["r²SCAN and HSE06 on the channel's crystal in our DFT code (8 atoms): 8 s on 16 vCPUs (Intel Xeon).", "melt, quench and vibrations of the glass with PET-MAD, 6 runs (119 atoms): 1,418 to 2,712 s each on 4 vCPUs (AMD EPYC, Intel Xeon).", "r²SCAN relaxation of the glass in our DFT code, 6 runs (119 atoms): 96 to 355 s each on 16 vCPUs (AMD EPYC, Intel Xeon).", "levels of the glass in our DFT code, once with HSE06 and twice with dielectric-dependent PBE0, 6 runs (119 atoms): 161 to 348 s each on 16 vCPUs (AMD EPYC, Intel Xeon).", "melt and quench of the insulator on the channel with PET-MAD, 10 runs (290 atoms): 1,422 to 2,674 s each on 16 vCPUs (AMD EPYC).", "r²SCAN relaxation of the stack in our DFT code, 10 runs (386 atoms): 155 to 430 s each on 16 vCPUs (Intel Xeon)."]}